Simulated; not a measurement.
{"formula": "MnAl2O4", "space_group": "Fd-3m", "property": "the elastic constants, and the bulk, shear and Young's moduli", "method": {"name": "small strains, starting from the crystal as relaxed in r²SCAN", "program": "VASP 6.6.1", "run_in": "r²SCAN", "as_run": ["VASP strained the relaxed crystal, in r²SCAN."], "in_general": "The cell is strained slightly along each independent direction, its atoms are relaxed, and the elastic constants are read from the stresses, in the ground state's own method and magnetic order. The moduli are Hill's means for a dense polycrystal at 0 K. They say how a perfect crystal gives at first, and nothing of when it yields or breaks. Our DFT code, VASP or ABINIT gives the forces and stresses, and our own scripts fit the constants to them. Outside our DFT code they also relax the atoms, and they correct VASP's stress for its cutoff."}, "notes": ["VASP strained the relaxed crystal, in r²SCAN."], "structure": {"origin_choice": 2, "cell": {"a": 8.192}, "sites": [["Mn", "8a", 0.125, 0.125, 0.125], ["Al", "16d", 0.5, 0.5, 0.5], ["O", "32e", 0.2663, 0.2663, 0.2663]], "relaxed_in": "r²SCAN", "starting_structure": "a calculated one from the Materials Project"}, "values": {"bulk_modulus_in_GPa": 201, "shear_modulus_in_GPa": 83, "Young's_modulus_in_GPa": 219}, "notes_on_the_results": {"notes": ["Elastic constants in GPa (atoms relaxed under strains of about 1%): C₁₁ = 277, C₁₂ = 163, C₄₄ = 107.", "A polycrystal, by Hill's mean: bulk modulus 201 GPa, shear modulus 83.1 GPa, Young's modulus 219 GPa, Poisson's ratio 0.32."]}, "run_times": {"this_calculation": ["The learned potential PET-OMat, finite-difference Hessian to precondition DFT's relaxation, 3 runs (14 atoms): 12 s each on 4 vCPUs (AMD EPYC), summing to 36 s.", "VASP, r²SCAN relaxation in a fixed cell for the elastic constants, 3 runs (14 atoms, 5×5×5 k-mesh, spin-polarised): from 3.8 min (2 steps) to 7.8 min (3 steps) on 16 vCPUs (AMD EPYC), summing to 19 min.", "Together these used 5.1 vCPU-hours."]}}